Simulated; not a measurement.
{"formula": "Ca3Ga2Ge4", "space_group": "C2/m", "property": "optical response and colour of a metal", "method": {"name": "r²SCAN", "program": "dft", "known_error": "In our tests on 21 metals, its reflectance near 633 nm missed the measured one by 4 percentage points in the median, but by 19 to 28 in copper, TiN and AuAl₂, and in an earlier test by 38 in VN."}, "notes": ["The spectrum is that of independent particles, without local fields or spin–orbit coupling. The free electrons' damping isn't calculated, but taken as 0.1 eV. The transitions between bands are smeared by 0.1 eV, and their lifetimes, which would smooth peaks and dips, are left out.", "A reflectance is a flat surface's at normal incidence, and the colour is that of its mirror reflection in daylight. They and ε are means over polarisations. The film is free-standing and has that mean ε, and the sunlight is AM1.5G. The sphere is far smaller than the wavelength, and a value for a range is a mean over photon energy.", "The lowest plasmon is taken as the first energy at which ε₁ rises through zero with an ε₂ under 2, or under 5 if that zero is sharp. The strongest peak of energy loss can lie far higher. Over 8 eV ε₁ often grazes zero, so the plasmon can be many eV wide, and another zero could have counted. Its energy hasn't been tested against measurement."], "structure": {"cell": {"a": 12.04, "b": 4.054, "c": 8.733, "beta": 110.47}, "sites": [["Ca", "2a", 0, 0, 0], ["Ca", "4i", 0.3882, 0, 0.3127], ["Ga", "4i", 0.2971, 0, 0.6576], ["Ge", "4i", 0.0968, 0, 0.3874], ["Ge", "4i", 0.2943, 0, 0.9516]], "relaxed_in": "r²SCAN", "starting_structure": "a calculated one from the Alexandria database"}, "values": {"unscreened_plasma_energy_of_free_electrons_eV": 1.55, "least_unscreened_plasma_energy_over_polarisations_eV": 0.69, "polarisation_of_plasmon_and_onset": "in the direction in which the crystal conducts best", "lowest_plasmon_eV": 14.08, "interband_onset_eV": null, "reflectance_percent": {"450 nm": 53, "550 nm": 52, "633 nm": 51, "650 nm": 51}, "permittivity_at_633_nm": {"ε1": 14, "ε2": 23}, "interband_ε2": {"0.5 eV": 12, "0.75 eV": 10, "1 eV": 13, "1.25 eV": 17, "1.5 eV": 19, "2 eV": 23, "3 eV": 26, "5 eV": 7.4}, "colour_CIELAB": {"L*": 77, "a*": 0, "b*": -2, "C*": 2}, "sunlight_absorbed_by_an_opaque_piece_percent": 50, "daylight_through_a_10_nm_film_percent": 19, "width_of_hyperbolic_range_eV": 0.0, "absorption_of_a_small_sphere_in_water_um2_per_um3": {"400 to 700 nm": 8.7, "700 to 1350 nm": 2.7}, "mean_interband_ε2_from_800_to_2500_nm": 14}, "ground_state": {"method": "r²SCAN", "program": "dft", "energy_above_hull_meV_per_atom": 50, "magnetic_order": "none"}, "notes_on_the_results": {"notes": ["The free electrons' plasma energy is 1.55 eV (2.2 at 22° from c, 1.4 along b and 0.7 at 42° from a). The plasmon is given for light polarised in the direction in which the crystal conducts best. That polarisation's ε₁ first rises through zero at 0.46 eV, but with an ε₂ of 27 that is too damped to count as a plasmon. The lowest zero that is sharp, or has little loss, is the plasmon at 14.08 eV.", "Up to 8 eV, the mean ε₂ of the transitions between bands has a local peak of 26 at 3.0 eV. For light polarised in the direction in which the crystal conducts best, the ε₂ of the transitions between bands is already over 1 at 0.3 eV, the lowest energy that is looked at, so no onset is given. A clear window, in which it stays under 1 just above the plasmon, is looked for only where the plasmon lies under 5 eV.", "At 633 nm, depending on the polarisation, the reflectance runs from 48 to 57%, a contrast of 9 points.", "The absorption of a small sphere of it in water has no strong, clear peak between 0.5 and 5 eV, but rises to 66 μm² per μm³ by 5 eV. The sphere's plasmon needs ε₁ near −3.5 and a small ε₂.", "From 2.20 eV to 2.68 eV, ε₁ is negative for one polarisation and positive for another, and that is the widest of several such stretches. But to count as hyperbolic it has to be larger in size than ε₂ in both, and no such range is 0.05 eV wide. Within that stretch it comes nearest at 2.36 eV, where ε is −1.3 + 23i at 4° from c and 20 + 20i along b."]}, "run_times": {"this_property": ["r²SCAN single point with independent-particle optics (9 atoms, 288 k-points, 129 bands, k·p interpolation between the k-points): 2.1 min on 4 vCPUs (AMD EPYC)."]}}